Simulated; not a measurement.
{"formula": "Ba5NiAg", "space_group": "C2/c", "property": "magnetic ground state among collinear orders", "method": {"name": "r²SCAN", "program": "dft", "known_error": "On metals of V to Ni other than oxides and halides in our tests, it told rightly whether a magnet has a net moment or is an antiferromagnet in 82 of 96, made strong magnets' net moments 14% too large on average, and gave moments to 13 of 22 that have no magnetic order. Its competing phases and elements may have used any of our builds. Put on one zero, their energies agreed within 0.13 meV per atom in nine of ten, but about one magnetic run in fifty ended in another state."}, "notes": ["The polarisation is averaged over about 0.1 eV."], "caution": "Some of these results are doubtful; see the notes after them.", "values": {"magnetic_order": "ferromagnetic", "kind_of_order_is_decided_in_this_method": false, "net_moment_μB_per_formula_unit": 0.32, "magnetisation_T": 0.011, "spin_polarisation_at_fermi_level_percent": 23, "list_of_orders": [{"order": "parallel spins", "energy_meV_per_magnetic_atom": 0}, {"order": "no moments", "energy_meV_per_magnetic_atom": 5.7}]}, "structure": {"cell": {"a": 13.81, "b": 9.741, "c": 11.401, "beta": 113.06}, "sites": [["Ba", "4e", 0, 0.0861, 0.25], ["Ba", "8f", 0.0517, 0.3025, 0.9672], ["Ba", "8f", 0.2386, 0.0723, 0.6399], ["Ni", "4a", 0, 0, 0], ["Ag", "4e", 0, 0.43, 0.25]], "relaxed_in": "r²SCAN", "starting_structure": "a calculated one from the Alexandria database"}, "ground_state": {"method": "r²SCAN", "program": "dft", "energy_above_hull_meV_per_atom": 75}, "notes_on_the_results": {"notes": ["By their coarse meshes of k-points, the list's energies can be several meV off.", "The magnetic order is undecided, since no order with opposed spins was tried. The values are for parallel spins. The moment lies between the atoms. DFT often gives a metal weak moments that the real one lacks, so this one's may not be real.", "This is the lowest state found from two collinear starts. The list's distances and energies, per Ni or Ag atom, are from rougher runs with fewer k-points, on the structure relaxed from parallel spins. With the two compared states relaxed and with the full k-points, the best other state lies 5.2 meV per Ni or Ag atom higher. Most of the moment lies outside the spheres of the atoms that count as magnetic, so these energies aren't couplings between those atoms' spins."]}}